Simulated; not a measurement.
{"formula": "Er2HfS5", "space_group": "Pnma", "property": "point defect", "of": {"defect": "Hf vacancy"}, "method": {"name": "r²SCAN supercell at one k-point, searched from several starting structures in PBEsol, corrected for its size, and set against HSE06's band edges", "program": "VASP 6.6.1, with our DFT code for the band edges and the permittivity, and pydefect 0.10.1 for the correction"}, "notes": ["Charges from +4 to −4 were calculated, in a supercell of 64 atoms whose images lie 10.5 Å apart. There, at one mean-value k-point, away from Γ, VASP relaxed 79 defect structures with PBEsol, and then, with r²SCAN, the best at each charge that the defect held. A relaxation stops, often at its first step in the second functional, once it is predicted to gain under 4 meV more in the first or 8 meV in the second, and that gain is counted. One that runs out of steps may have up to 50 meV left. The size correction (after Kumagai and Oba) uses a static permittivity of 16.8 to 19.1 by axis.", "At a charge of −2 or above, the vacancy's holes can bond the anions around it in many ways. So further starting structures brought those anions together, or moved one towards the empty site. The most promising new structures, if any, were also relaxed in r²SCAN, and count where it finds them clearly lower. A still lower one isn't ruled out.", "The remaining notes are on the crystal's structure and ground state.", "Er is calculated as trivalent, with its 4f electrons held in the core, so their moment and levels are left out. Its PAW file is pslibrary's, regenerated with an added f projector that was set by agreement with VASP.", "The gap in r²SCAN is typically 20 to 30% too narrow, by our tests.", "The ground state's values with spin–orbit coupling are our DFT code's without it, plus the changes that VASP finds in r²SCAN, since our DFT code can't add it with our PAW files that hold 4f electrons in the core."], "caution": "Some of these results are doubtful; see the notes after them.", "values": {"host_band_gap_eV": 2.08, "stable_charges": [2, 1, 0, -2, -4], "further_charges_may_be_stable": true, "transition_levels": [{"charges": "+2/+1", "above_valence_band_eV": 0.68, "below_conduction_band_eV": 1.39}, {"charges": "+1/0", "above_valence_band_eV": 0.69, "below_conduction_band_eV": 1.39}, {"charges": "0/-2", "above_valence_band_eV": 1.14, "below_conduction_band_eV": 0.94}, {"charges": "-2/-4", "above_valence_band_eV": 1.38, "below_conduction_band_eV": 0.69}], "formation_energy_with_fermi_level_at_valence_band_top_eV": {"+2": 1.55, "+1": 2.23, "0": 2.92, "-2": 5.2, "-3": 6.66, "-4": 7.97}, "formation_energy_with_fermi_level_in_mid_gap_eV": 2.92, "growth_for_these_energies": {"favours_the_defect": "most", "chemical_potentials_from_elements_at_0_K_eV": {"Hf": -5.27}, "in_equilibrium_with": ["the phases into which the crystal would decompose, in its place", "solid HfS₂ from the Materials Project", "solid HfS₃ from the Materials Project"]}, "opposite_growth": {"chemical_potentials_from_elements_at_0_K_eV": {"Hf": -1.56}, "in_equilibrium_with": ["the phases into which the crystal would decompose, in its place", "solid Er₂S₃ (structure by analogy)", "solid HfS₂ from the Materials Project", "solid ErHf₄S₈ (structure by analogy)"], "adds_to_formation_energy_eV": 3.71}, "unpaired_electrons": {"+2": 0, "+1": 1, "0": 0, "-2": 0, "-4": 0}, "capture_of_a_carrier": {"charge_before": -4, "captures": "hole", "zero_phonon_line_eV": 1.31, "relaxation_energy_eV": 0.23, "mean_phonon_energy_meV": 22, "huang_rhys_factor": 10.5, "classical_barrier_to_nonradiative_capture_eV": 1.24, "emission_peak_if_radiative_eV": 1.07, "emission_width_at_300_K_eV": 0.27}}, "structure": {"cell": {"a": 11.498, "b": 7.657, "c": 7.207}, "sites": [["Er", "8d", 0.1793, 0.003, 0.0191], ["Hf", "4c", 0.4951, 0.25, 0.0757], ["S", "4c", 0.2078, 0.25, 0.3081], ["S", "4c", 0.3193, 0.25, 0.8299], ["S", "4c", 0.497, 0.25, 0.4485], ["S", "8d", 0.0956, 0.036, 0.6598]], "relaxed_in": "r²SCAN", "starting_structure": "a calculated one from the Materials Project"}, "ground_state": {"method": "r²SCAN", "program": "our DFT code", "energy_above_hull_meV_per_atom": 25, "magnetic_order_without_4f_moments": "none"}, "notes_on_the_results": {"notes": ["Aligned by the mean electrostatic potential, HSE06's valence-band top lies 0.35 eV below r²SCAN's, and its conduction-band bottom 0.12 eV above r²SCAN's, whose gap is 1.60 eV with the supercell's settings. These values leave out spin–orbit coupling, which narrows the ground state's gap by 0.05 eV. The 4f electrons of Er are held in the core, so any band edge, level or trapping that they would bring is left out. Unless it is said below, a deep level stays put while those edges move, so its depth changes by that edge's shift.", "The level (0/−2) takes more than one electron at once (negative U), and there the charge −1 lies 0.65 eV higher. The level (−2/−4) takes more than one electron at once, but there the charge −3 lies 0.08 eV higher, so near that a negative U isn't shown.", "At a charge of −4, its 7 nearest S (at first 2.50 to 2.69 Å away) move by up to 0.3 Å outwards. At a charge of −2, one S atom nearby moves 1.4 Å, and then has 1 S at 2.07 Å. At a charge of 0, one S atom nearby moves 2.4 Å, into the empty site, and then has 2 S at 2.09 Å. At a charge of +1, with one unpaired electron and 63% of the atoms' spin on two S, one S atom nearby moves 2.6 Å, into the empty site, and then has 2 S at 2.11 Å. At a charge of +2, one S atom nearby moves 2.9 Å, into the empty site, and then has 3 S at 2.11 to 2.26 Å.", "These energies put the crystal 25 meV per atom above its competing phases of other formulas, which is within the functional's error, so it is taken as level with them, which narrows the chemical potentials' range or fixes them.", "At a charge of −4 the defect can capture a hole from the valence-band top, which frees 1.31 eV. The atoms then move, by 2.1 amu^½ Å in mass-weighted distance, and give 0.23 eV to phonons, so the emission peaks at 1.07 eV. Of that relaxation, 0.09 eV is the correction for the cell's size, mostly for the ions' polarisation beyond it. The motion and its forces are only those within the cell. By the forces that set off that motion, the phonons' mean energy is 22 meV, and so the Huang–Rhys factor is 10. That makes the band 0.17 eV wide at half its height in the cold, and 0.27 eV at 300 K. The two states' parabolas cross 1.2 eV up, which is the classical barrier to capture without light. Any error in HSE06's gap passes into these energies. This capture is at the level (−3/−4), 1.31 eV above the valence-band top and 0.77 eV below the conduction-band bottom. That isn't among the levels above, since the state at a charge of −3 misses being stable by 0.08 eV where it comes nearest. In that state, with one unpaired electron and 40% of the atoms' spin on one S, its 7 nearest S (at first 2.50 to 2.69 Å away) move by up to 0.2 Å outwards. Stiff modes rule the phonons' mean energy, so the Huang–Rhys factor is a lower bound. In our tests in GaN, this method's emission peaks were 0.15 to 0.9 eV too low.", "With the Fermi level at the conduction-band bottom, Er on Hf's site and a distant vacancy of Er together cost 2.3 eV less, so there this vacancy may turn into such a pair.", "These numbers aren't settled, and are only for information. With the Fermi level at the valence-band top, the formation energy came out at 1.88 eV at a charge of +3 and 4.71 eV at −1.", "With the Fermi level at the valence-band top, the formation energy is 2.87 eV at a charge of +4. By these runs that charge is never stable, and in a larger cell the defect may not keep it.", "With the Fermi level less than 0.08 eV below the conduction-band bottom its energy is below zero, so it would form until it had pushed the Fermi level back.", "The size correction reaches 2.1 eV, so the energy at a charge of −4 is less sure. The charge +1 is stable by only 0.01 eV, which is within this method's error, so it may not be stable at all. At a charge of +2 it has in effect become S on Hf's site beside a vacancy of S. No barrier to that change was calculated, so a plain vacancy may persist, with other levels. Only the nearest neighbours are listed, so longer bonds may be left out."], "on_the_method": {"known_error": "This sort of defect wasn't checked systematically, but donors' levels deeper than 0.1 eV were 0.4 eV from measured ones on average, and anion vacancies' 0.6 eV; formation energies were 0.5 eV off for Schottky and Frenkel pairs, nearly all in halides, and a like calculation of neutral oxygen vacancies was 0.8 eV off."}}, "run_times": {"this_property": ["Our DFT code, r²SCAN single point (32 atoms, 18 k-points): 33 s on 4 vCPUs (Intel Xeon).", "Our DFT code, HSE06 single point (32 atoms, 18 k-points): 3.0 min on 32 vCPUs (Intel Xeon).", "Our DFT code, r²SCAN single point with band energies (32 atoms, 32 k-points, bands at 4 k-points): 16 s on 16 vCPUs (AMD EPYC).", "Our DFT code, r²SCAN DFPT Γ-point phonons, permittivity and Born charges with their ground state (32 atoms, 24 k-points, 144-point k-mesh for the field's response in a reduced basis): 31 min on 16 vCPUs (AMD EPYC).", "pydefect, finite-size charge corrections, 86 runs: 2 to 7 s each on 4 vCPUs, summing to 4.2 min.", "Its runs, timed or not, include those on the perfect crystal, and any on an element, but not those behind its hull of competing phases."]}}